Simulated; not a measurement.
{"formula": "PbZrO3", "space_group": "Cm", "property": "large polarons", "method": {"name": "r²SCAN, by Fröhlich's model and Feynman's solution of it, from the band masses, the Born charges and the vibrations at Γ", "program": "dft", "known_error": "In our tests on six simple semiconductors and halides, the electrons' coupling lay within 20% of the value that follows from measurements in five (listed by Devreese, arXiv:cond-mat/0004497) and was half of it in CuCl (whose measured phonon we took from memory), and holes, edges of d or f bands and compounds of Pb, Bi or Po weren't tested."}, "notes": ["Spin–orbit coupling is left out. Where an edge is made of the levels of Pb, other than s levels, it can change that carrier's mass severalfold, and the other values change with the mass.", "Masses are in electron masses, at the polar phonons' energy from each band edge, and α is the Fröhlich coupling. The model leaves out short-range forces, which can trap a carrier whatever its α.", "Here k is in the reciprocal vectors of the cell that is given.", "The remaining notes are on the crystal's structure and ground state.", "The gap in r²SCAN is typically 20 to 30% too narrow, by our tests.", "With spin–orbit coupling a gap in r²SCAN is usually too narrow, so it needn't be nearer the real one than the gap without."], "caution": "Some of these results are doubtful; see the notes after them.", "values": {"electron_frohlich_coupling": null, "electron_polaron_binding_meV": null, "electron_polaron_mass_m_e": null, "hole_frohlich_coupling": null, "hole_polaron_binding_meV": null, "hole_polaron_mass_m_e": null, "mean_longitudinal_polar_phonon_meV": null}, "structure": {"cell": {"a": 8.392, "b": 8.266, "c": 4.203, "beta": 90.61}, "sites": [["Pb", "2a", 0, 0, 0], ["Pb", "2a", 0.4842, 0, 0.9489], ["Zr", "4b", 0.2134, 0.2504, 0.521], ["O", "2a", 0.1611, 0, 0.5524], ["O", "2a", 0.713, 0, 0.5792], ["O", "4b", 0.1873, 0.233, 0.0392], ["O", "4b", 0.4516, 0.2192, 0.5635]], "relaxed_in": "r²SCAN", "starting_structure": "a calculated one from the Alexandria database"}, "ground_state": {"method": "r²SCAN", "program": "dft", "energy_above_hull_meV_per_atom": 38, "magnetic_order": "none"}, "notes_on_the_results": {"notes": ["A polar vibration is so soft that the coupling depends on small errors in the forces. The lowest polar one lies at 6 cm⁻¹, and its kinetic energy is 59% Pb, 30% O and 11% Zr. Adding (2.5 meV)² to the square of each vibration's energy changes the coupling by more than our limit of 8%.", "ε∞ is 5.51 and ε₀ is too large to be sure of, and 1/ε∞ − 1/ε₀, as a mean over directions, is 0.179. The longitudinal polar modes that screen most lie between 12 and 83 meV. One mean stands for them only roughly. Of all this, only ε∞ counts as a value.", "Electrons, at the zone-boundary point k = (1, 0, 0): the conductivity mass is 0.37, and α uses ⟨√m⟩² = 0.38. Summed over the polar modes, α is 2.16, and with a mean phonon of 45 meV the length √(ħ/2mω) is 14.9 Å. The polaron is bound by 99.3 meV, and its mass is 0.58. None of these numbers for the electrons counts as a value, since they rest on that soft vibration.", "Holes, at the zone-boundary point k = (1, 0, 0): the conductivity mass is 0.67, and α uses ⟨√m⟩² = 0.71. Summed over the polar modes, α is 2.99, and with a mean phonon of 44 meV the length √(ħ/2mω) is 11.0 Å. The polaron is bound by 137 meV, and its mass is 1.3. Another valley at the zone-boundary point k = (0, 0, 0.5), 0.07 eV further from the gap, is left out. None of these numbers for the holes counts as a value, since they rest on that soft vibration.", "The lowest vibration at Γ, at 6 cm⁻¹, is too near zero to tell whether the crystal would distort.", "The stiffness against its softest strain is too small, or too uncertain, to tell whether the structure is mechanically stable."]}, "run_times": {"this_property": ["r²SCAN DFPT Γ-point phonons, permittivity and Born charges with their ground state (10 atoms, 64 k-points, further k-points of its own for the field's response): 23 s on 16 vCPUs (AMD EPYC).", "r²SCAN DFPT Γ-point phonons with their ground state (10 atoms, 216 k-points): 40 s on 16 vCPUs (AMD EPYC).", "r²SCAN single point with band energies, 4 runs (10 atoms, 64 k-points): from 10 s (bands at 20 k-points) to 23 s (bands at 105 k-points) on 4 vCPUs (AMD EPYC), summing to 59 s.", "Together these used 21 vCPU-minutes."]}}